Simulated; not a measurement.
{"material": "amorphous SiO₂/largely crystalline HfO₂ with an oxide layer of 50% B and 50% In", "family": "dipole layers between amorphous silica and largely crystalline hafnia", "design": {"dopant": "B", "codopant": "In", "share": 50}, "added_cations_1e14_per_cm2": {"B": 3.63, "In": 3.63}, "method": "Learned potentials made this structure. NEP89 quenched the two films, and PET-MAD relaxed them, and then, with every mass set to 25 u, melted the middle of the stack at 5000 K, held it at 3200 K for 4.5 ps, cooled it to 1400 K in 9 ps and then to 100 K, and relaxed it. r²SCAN at 500 eV (PAW, Γ point, dipole correction) then relaxed it for up to 12 steps, towards 0.12 eV/Å. Atoms tagged 0 stayed where the potentials put them, and those tagged 2 moved as one body. The undoped stacks' and crystalline oxides' values were calculated beforehand in the DFT code, with the same PAW files. A threshold shift is the vacuum step of a blank, which is the same stack with a layer of HfO₂, less this stack's.", "check_against_measurements": "This method missed its check: for six elements, differences between mean shifts were 0.32 V off, where 0.25 was allowed and predicting no change gives 0.44. That supports a large change's direction, and not its size. The other quantities are unchecked. No measured shift was compared for B. No measured shift was compared for In.", "limits": "There is no silicon channel, gate metal or fixed charge, and the layer was put at the interface by hand. The potentials have no explicit long-range electrostatics. PET-MAD's energies favour large dipoles more than r²SCAN's do, so it probably exaggerates differences between layers. The slab's free faces can set its gap. The melt's height is fixed by an assumed volume for each oxide, which the added thickness mostly repeats.", "note": "This is one small glass. Its step scatters from glass to glass by 0.6 to 1.2 V, depending on the layer, so only the mean of many is a prediction. A state's shares are as the DFT code divides it among the atoms, and another division would give other shares.", "zero_of_the_shifts": "The blank only adds HfO₂ to HfO₂, which should shift nothing, yet its vacuum step lies 0.26 ± 0.05 V from that of the stack with no layer, for an unknown cause. So the zero of these shifts is unsure by about that much, and those from the blank were mostly more negative than the measured ones. This layer's mean shift is negative from the blank and positive from the stack with no layer, so the calculation doesn't show which way it moves a threshold.", "threshold_shift_of_all_cells_V": {"mean": -0.071, "standard_error": 0.074, "cells": 126, "mean_from_the_stack_with_no_layer": 0.189}, "r2SCAN": {"vacuum_step_hafnia_less_silica_eV": -0.72, "slab_gap_eV": 2.813, "highest_filled_state_shares": {"Si": 0.0, "O": 0.95, "Hf": 0.05, "In": 0.0, "B": 0.0}, "lowest_empty_state_shares": {"Si": 0.02, "O": 0.51, "Hf": 0.06, "In": 0.39, "B": 0.02}, "threshold_shift_V": -1.212, "largest_force_left_eV_per_angstrom": 0.088, "dopants": {"B": {"effective_coordination_number": 2.95, "oxygen_bond_angstrom": 1.375, "share_of_its_oxygens_on_Si": 0.08, "share_of_its_oxygens_on_Hf": 0.75}, "In": {"effective_coordination_number": 4.56, "oxygen_bond_angstrom": 2.142, "share_of_its_oxygens_on_Si": 0.31, "share_of_its_oxygens_on_Hf": 0.62}}, "Si_O_Si_bridges": 45, "oxygens_on_one_Si": 6, "O_O_bonds": 0}, "structure_from_the_learned_potentials": {"cell_angstrom": [10.5, 10.5, 29.0], "elements": "Si O O O O Si Si O O O Si O Si O O Si Si O Si Si O O O O O O O Si O O Si O O O O O O O Si O Si Si O O Si O Si O O O O Si O O O O Si O O O Si O O Si O O Si O O Si Si Si O Hf Hf O O O O O O O O Hf O Hf O O O O O Hf O Hf O Hf O O O O O Hf Hf O O Hf Hf O O O O O Hf Hf O O O O Hf Hf O O O O Hf Hf O O O O Hf Hf O O Hf Hf O Hf Hf O O O Hf O In B O O B O O O O B O O O O O B In In In O", "tags": "00000101101101110010101010110010110000110110010101101101111000011010010022122212111111222121212112212111221211122211112212211211122222211221221111111111111111111111", "positions_angstrom": [[2.89, 8.423, 5.883], [7.888, 6.806, 6.231], [8.286, 2.009, 7.209], [9.665, 8.575, 5.735], [4.387, 8.602, 5.307], [8.319, 5.767, 14.659], [6.776, 9.222, 8.764], [4.155, 3.345, 9.904], [0.226, 5.916, 10.249], [8.072, 8.752, 7.9], [9.236, 10.468, 12.515], [8.547, 7.296, 10.62], [1.938, 3.24, 6.95], [7.302, 10.456, 9.664], [8.668, 6.428, 13.215], [9.141, 5.918, 9.975], [1.843, 8.073, 8.424], [3.144, 2.26, 6.47], [8.18, 7.549, 12.178], [1.388, 6.0, 6.425], [6.147, 2.027, 10.65], [4.971, 0.527, 5.718], [2.157, 9.347, 12.585], [1.742, 9.541, 5.526], [8.41, 4.78, 10.848], [8.966, 5.626, 8.419], [8.938, 8.893, 12.616], [9.236, 3.819, 11.865], [0.643, 9.047, 7.883], [0.4, 2.81, 6.646], [0.198, 1.482, 10.298], [2.182, 4.626, 6.187], [4.071, 7.776, 11.6], [8.226, 3.366, 12.987], [7.006, 9.18, 5.473], [5.868, 2.868, 6.162], [1.496, 6.551, 7.956], [10.315, 5.756, 6.127], [2.455, 8.117, 11.61], [6.069, 8.156, 9.783], [8.16, 8.385, 6.306], [6.657, 0.565, 11.025], [7.766, 0.693, 12.206], [10.125, 0.452, 6.255], [8.85, 5.644, 6.796], [1.789, 1.864, 10.461], [0.329, 9.528, 6.345], [2.062, 8.288, 10.014], [4.987, 1.571, 8.221], [9.802, 2.682, 10.869], [1.724, 6.767, 12.187], [9.874, 1.693, 7.227], [10.274, 0.24, 11.287], [5.511, 10.02, 11.513], [2.157, 7.042, 5.447], [6.531, 7.667, 12.342], [5.499, 8.407, 11.277], [2.237, 4.435, 11.045], [8.597, 1.775, 16.237], [5.635, 9.435, 7.637], [4.702, 1.822, 6.629], [6.578, 3.609, 8.523], [3.113, 8.473, 7.5], [1.083, 5.436, 11.535], [9.501, 0.545, 14.007], [1.97, 3.516, 8.535], [2.547, 3.253, 10.008], [10.328, 1.296, 8.712], [8.047, 4.34, 6.332], [5.488, 2.673, 9.321], [7.188, 3.207, 7.054], [5.518, 9.542, 6.024], [3.546, 2.149, 21.865], [0.045, 0.679, 23.258], [1.832, 7.486, 18.402], [7.041, 2.149, 21.869], [5.29, 4.636, 23.635], [5.296, 7.077, 23.686], [8.446, 9.122, 16.645], [5.297, 9.886, 23.631], [1.711, 6.07, 19.876], [6.839, 1.731, 18.817], [9.118, 8.818, 19.874], [3.632, 10.001, 19.576], [1.976, 0.668, 18.852], [0.077, 4.827, 19.586], [0.042, 4.677, 21.678], [0.04, 7.4, 21.872], [0.05, 9.928, 21.674], [5.22, 5.819, 19.695], [1.798, 9.883, 23.629], [5.062, 7.332, 18.367], [3.543, 4.677, 21.679], [3.398, 4.713, 19.521], [0.043, 2.151, 21.872], [7.157, 5.148, 19.596], [1.83, 8.79, 20.027], [3.544, 7.398, 21.875], [8.791, 4.636, 23.633], [8.954, 6.102, 19.71], [7.048, 7.396, 21.866], [2.476, 1.901, 17.259], [9.018, 7.653, 18.289], [0.177, 6.294, 17.814], [1.798, 1.825, 23.681], [3.546, 0.679, 23.256], [5.368, 6.784, 14.738], [8.789, 7.081, 23.693], [4.668, 1.118, 19.396], [3.705, 5.663, 14.389], [8.752, 3.546, 20.007], [3.55, 9.923, 21.674], [7.044, 5.93, 23.262], [8.792, 3.266, 22.16], [7.087, 7.092, 18.389], [1.542, 0.344, 15.9], [0.306, 8.885, 17.889], [5.428, 3.301, 19.991], [7.042, 0.681, 23.26], [8.793, 8.516, 22.157], [5.098, 8.618, 19.973], [1.791, 4.633, 23.634], [8.797, 9.889, 23.625], [5.831, 2.382, 15.218], [0.491, 4.822, 16.239], [1.793, 8.514, 22.157], [3.467, 7.893, 14.894], [1.764, 3.52, 19.96], [4.116, 1.301, 16.432], [5.291, 1.829, 23.688], [5.292, 3.268, 22.16], [5.296, 8.514, 22.159], [1.787, 7.075, 23.687], [7.044, 9.926, 21.677], [0.039, 5.929, 23.263], [8.522, 2.517, 18.154], [9.768, 0.916, 18.368], [1.794, 3.267, 22.158], [3.54, 5.928, 23.265], [10.178, 3.814, 17.868], [8.791, 1.829, 23.687], [7.045, 4.674, 21.678], [0.204, 10.13, 19.527], [5.339, 6.173, 16.574], [7.852, 2.043, 14.387], [2.84, 6.598, 14.898], [3.502, 8.724, 17.95], [0.06, 4.596, 12.477], [7.831, 8.212, 15.808], [9.367, 4.659, 15.148], [3.749, 3.534, 17.833], [1.66, 6.345, 15.511], [6.769, 5.308, 14.592], [5.667, 2.034, 19.406], [3.331, 6.183, 18.073], [4.534, 0.54, 14.248], [1.57, 3.221, 16.108], [6.655, 8.339, 15.177], [7.176, 4.18, 17.804], [4.817, 1.372, 15.261], [9.968, 0.126, 16.221], [2.804, 9.893, 14.474], [5.442, 4.021, 16.626], [8.536, 6.987, 15.787]]}, "structure_after_r2SCAN": {"cell_angstrom": [10.5, 10.5, 29.0], "elements": "Si O O O O Si Si O O O Si O Si O O Si Si O Si Si O O O O O O O Si O O Si O O O O O O O Si O Si Si O O Si O Si O O O O Si O O O O Si O O O Si O O Si O O Si O O Si Si Si O Hf Hf O O O O O O O O Hf O Hf O O O O O Hf O Hf O Hf O O O O O Hf Hf O O Hf Hf O O O O O Hf Hf O O O O Hf Hf O O O O Hf Hf O O O O Hf Hf O O Hf Hf O Hf Hf O O O Hf O In B O O B O O O O B O O O O O B In In In O", "tags": "00000101101101110010101010110010110000110110010101101101111000011010010022122212111111222121212112212111221211122211112212211211122222211221221111111111111111111111", "positions_angstrom": [[2.89, 8.423, 5.883], [7.888, 6.806, 6.231], [8.286, 2.009, 7.209], [9.665, 8.575, 5.735], [4.387, 8.602, 5.307], [8.5, 5.8, 14.594], [6.776, 9.222, 8.764], [4.181, 3.368, 9.887], [0.248, 5.986, 10.246], [8.072, 8.752, 7.9], [9.322, 10.456, 12.418], [8.515, 7.292, 10.544], [1.938, 3.24, 6.95], [7.304, 10.459, 9.652], [8.762, 6.443, 13.12], [9.166, 5.922, 9.96], [1.843, 8.073, 8.424], [3.144, 2.26, 6.47], [8.22, 7.547, 12.109], [1.388, 6.0, 6.425], [6.139, 2.014, 10.653], [4.971, 0.527, 5.718], [2.222, 9.406, 12.546], [1.742, 9.541, 5.526], [8.479, 4.768, 10.834], [8.966, 5.626, 8.419], [8.959, 8.902, 12.484], [9.323, 3.828, 11.856], [0.643, 9.047, 7.883], [0.4, 2.81, 6.646], [0.256, 1.491, 10.271], [2.182, 4.626, 6.187], [4.099, 7.783, 11.591], [8.346, 3.398, 13.0], [7.006, 9.18, 5.473], [5.868, 2.868, 6.162], [1.496, 6.551, 7.956], [10.315, 5.756, 6.127], [2.488, 8.155, 11.602], [6.072, 8.143, 9.763], [8.16, 8.385, 6.306], [6.689, 0.568, 11.024], [7.851, 0.719, 12.15], [10.125, 0.452, 6.255], [8.85, 5.644, 6.796], [1.843, 1.882, 10.455], [0.329, 9.528, 6.345], [2.091, 8.293, 10.004], [4.987, 1.571, 8.221], [9.872, 2.678, 10.87], [1.761, 6.806, 12.187], [9.874, 1.693, 7.227], [10.343, 0.205, 11.184], [5.586, 9.991, 11.534], [2.157, 7.042, 5.447], [6.556, 7.617, 12.308], [5.522, 8.395, 11.253], [2.288, 4.504, 10.986], [8.884, 1.857, 16.046], [5.635, 9.435, 7.637], [4.702, 1.822, 6.629], [6.578, 3.609, 8.523], [3.113, 8.473, 7.5], [1.134, 5.488, 11.502], [9.65, 0.507, 13.886], [1.97, 3.516, 8.535], [2.579, 3.28, 9.997], [10.328, 1.296, 8.712], [8.047, 4.34, 6.332], [5.5, 2.668, 9.32], [7.188, 3.207, 7.054], [5.518, 9.542, 6.024], [3.903, 2.227, 21.591], [0.402, 0.756, 22.984], [2.172, 7.532, 18.051], [7.398, 2.226, 21.595], [5.647, 4.714, 23.361], [5.653, 7.155, 23.412], [8.7, 9.214, 16.474], [5.654, 9.963, 23.357], [2.055, 6.13, 19.552], [7.071, 1.813, 18.537], [9.455, 8.866, 19.642], [3.928, 10.093, 19.3], [2.238, 0.733, 18.613], [0.42, 4.891, 19.324], [0.399, 4.754, 21.404], [0.397, 7.478, 21.598], [0.408, 10.005, 21.4], [5.566, 5.936, 19.503], [2.155, 9.96, 23.355], [5.41, 7.454, 18.181], [3.9, 4.755, 21.405], [3.787, 4.794, 19.253], [0.4, 2.229, 21.598], [7.49, 5.252, 19.354], [2.172, 8.836, 19.732], [3.901, 7.475, 21.601], [9.148, 4.714, 23.359], [9.302, 6.162, 19.494], [7.405, 7.473, 21.592], [2.831, 2.068, 17.132], [9.34, 7.698, 18.071], [0.455, 6.332, 17.598], [2.155, 1.902, 23.407], [3.903, 0.756, 22.982], [5.617, 7.02, 14.484], [9.146, 7.158, 23.419], [4.814, 1.31, 18.968], [3.959, 5.79, 14.374], [9.084, 3.614, 19.747], [3.907, 10.0, 21.4], [7.401, 6.008, 22.988], [9.149, 3.344, 21.886], [7.42, 7.157, 18.223], [1.763, 0.514, 15.73], [0.6, 8.951, 17.608], [5.701, 3.398, 19.719], [7.4, 0.758, 22.986], [9.15, 8.594, 21.883], [5.452, 8.798, 19.715], [2.148, 4.71, 23.36], [9.154, 9.967, 23.352], [6.032, 2.456, 15.026], [0.788, 4.898, 16.051], [2.15, 8.591, 21.883], [3.756, 8.063, 14.714], [2.146, 3.574, 19.636], [4.313, 1.282, 16.179], [5.648, 1.907, 23.414], [5.65, 3.346, 21.886], [5.654, 8.592, 21.885], [2.144, 7.152, 23.413], [7.401, 10.004, 21.403], [0.396, 6.006, 22.989], [8.784, 2.586, 17.941], [10.006, 0.979, 18.212], [2.151, 3.344, 21.884], [3.898, 6.006, 22.991], [10.511, 3.849, 17.618], [9.148, 1.906, 23.413], [7.402, 4.751, 21.404], [0.532, 10.181, 19.279], [5.708, 6.511, 16.339], [7.959, 1.944, 14.269], [3.145, 6.768, 14.878], [3.834, 8.823, 17.684], [0.152, 4.61, 12.439], [8.092, 8.329, 15.624], [9.628, 4.764, 15.019], [4.172, 3.674, 17.512], [2.008, 6.595, 15.604], [6.941, 5.333, 14.536], [5.884, 2.156, 19.065], [3.734, 6.273, 17.839], [4.746, 0.683, 13.964], [1.953, 3.37, 15.922], [6.984, 8.51, 14.883], [7.494, 4.297, 17.548], [5.026, 1.462, 15.029], [10.239, 0.193, 16.085], [3.023, 10.074, 14.357], [5.799, 4.299, 16.272], [8.725, 7.061, 15.665]]}, "run_times": ["melt and quench of 2 cells with the learned potential PET-MAD, 64 runs (164 atoms): 2,041 to 6,182 s each on 4 vCPUs (AMD EPYC, Intel Xeon).", "r²SCAN relaxation, 128 runs (164 atoms): 115 to 1,090 s each on 16 vCPUs (AMD EPYC, Intel Xeon).", "HSE06 single point, 4 runs (164 atoms): 442 to 849 s each on 16 vCPUs (AMD EPYC, Intel Xeon)."]}